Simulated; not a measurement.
{"formula": "C6H22N2O6P2", "space_group": "P2_1/c", "property": "refractive index and optical absorption", "method": {"name": "r²SCAN+rVV10 by independent particles, moved to HSE06's gap, without excitons, local fields, phonons or spin–orbit coupling", "program": "dft", "known_error": "In our tests on three crystals of molecules or rare-gas atoms the refractive index was 6 to 9% too high, partly because their relaxed cells are denser than the measured ones."}, "notes": ["The onsets rest on HSE06's gap, which is too narrow in such crystals, and leave out excitons, which lower a real edge and so take back much of that error, or reverse it. In our two tests, that gap lay 0.3 and 0.4 eV above the measured edge of absorption.", "The remaining notes are on the crystal's structure and ground state.", "In a crystal of molecules, the gap in r²SCAN+rVV10 was typically 35 to 45% narrower than by G₀W₀ in our tests."], "values": {"refractive_index_at_long_wavelengths": 1.57, "electronic_permittivity": 2.45, "refractive_index_at_589_nm": 1.58, "refractive_index_at_589_nm_by_polarisation": {"nearly perpendicular to the ab plane": 1.57, "along b": 1.58, "at 4° from a": 1.59}, "birefringence_at_long_wavelengths": 0.023, "birefringence_at_589_nm": 0.023, "abbe_number": 75, "onset_of_direct_absorption_at_1_per_μm_eV": 8.35, "onset_above_band_gap_eV": 0.12, "onset_of_direct_absorption_at_10_per_μm_eV": 8.48, "direct_absorption_at_589_nm_per_μm": 0, "efficiency_of_an_ideal_solar_cell_0.5_μm_thick_by_direct_absorption_percent": 0.0}, "structure": {"cell": {"a": 4.892, "b": 8.742, "c": 14.885, "beta": 107.2}, "sites": [["C", "4e", 0.003, 0.1262, 0.3926], ["C", "4e", 0.1079, 0.0122, 0.4729], ["C", "4e", 0.2224, 0.1543, 0.3408], ["H", "4e", 0.0797, 0.7318, 0.7678], ["H", "4e", 0.0489, 0.7351, 0.0796], ["H", "4e", 0.1516, 0.1148, 0.8071], ["H", "4e", 0.1957, 0.5849, 0.1574], ["H", "4e", 0.1541, 0.5979, 0.9449], ["H", "4e", 0.1183, 0.0269, 0.1126], ["H", "4e", 0.2622, 0.2176, 0.7274], ["H", "4e", 0.2572, 0.0526, 0.3031], ["H", "4e", 0.3092, 0.053, 0.5214], ["H", "4e", 0.4281, 0.188, 0.3892], ["H", "4e", 0.5529, 0.6704, 0.4877], ["P", "4e", 0.4698, 0.6254, 0.393], ["O", "4e", 0.179, 0.5503, 0.3707], ["O", "4e", 0.3152, 0.506, 0.6129], ["O", "4e", 0.4855, 0.7385, 0.8326], ["N", "4e", 0.1315, 0.2189, 0.7716]], "relaxed_in": "r²SCAN+rVV10", "starting_structure": "a measured one from the Crystallography Open Database"}, "ground_state": {"method": "r²SCAN+rVV10", "program": "dft", "energy_above_hull_meV_per_atom": 69, "magnetic_order": "none"}, "notes_on_the_results": {"notes": ["Every transition is moved up by 1.24 eV, which makes the least direct gap 8.27 eV, as in HSE06. The band gap in HSE06 is 8.24 eV, and without phonons nothing is absorbed between the two.", "The transition across r²SCAN+rVV10's least direct gap, at Γ, is weak: its Kane energy 2|p|²/m is 0.02 eV, as a mean over polarisations. The first transition at that point whose mean Kane energy is 1 eV or more lies 0.43 eV higher.", "The polarisations' onsets lie close together: their spread, from where one reaches 1 per μm to where all do, is 0.04 eV.", "Up to 15 eV, the mean ε₂, smoothed by 0.1 eV, has peaks of 2.3 at 10.0 eV and 3.6 at 13.9 eV.", "The remaining notes are on the crystal's structure and ground state.", "Its volume ends 6% smaller than in the measured structure from which it began. The calculation leaves out thermal and zero-point expansion."]}, "run_times": {"this_property": ["HSE06 single point with band energies (76 atoms, 18 k-points, bands at 9 k-points): 44 s on 32 vCPUs (AMD EPYC).", "r²SCAN+rVV10 single point with independent-particle optics (76 atoms, 30 k-points, 282 bands, k·p interpolation between the k-points): 58 s on 16 vCPUs (AMD EPYC).", "r²SCAN+rVV10 single point with independent-particle optics (76 atoms, 30 k-points, 1 k-point for the optics, 129 empty bands): 30 s on 16 vCPUs (AMD EPYC).", "Together these used 47 vCPU-minutes."]}}